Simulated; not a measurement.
{"formula": "La4SbTe7", "space_group": "P-4m2", "property": "plasma frequency and Fermi velocity", "method": {"name": "r²SCAN+rVV10", "program": "The DFT code and BoltzTraP2 26.3.1", "known_error": "In our tests on 28 metals, its plasma frequencies missed the measured ones by 13% in the median and were mostly too high, most of all in the magnets Fe and FeSn, at 1.7 and 2.6 times the measured."}, "notes": ["BoltzTraP2 interpolated the bands from 13357 irreducible k-points. The sums over the Fermi surface are at 300 K, without spin–orbit coupling. The plasma frequency is Drude's, unscreened. All electrons are taken to have one mean free path λ, which isn't calculated. Correlations that make electrons heavier are left out."], "caution": "Some of these results are doubtful; see the notes after them.", "values": {"plasma_frequency_eV": 4.68, "rms_fermi_velocity_1e5_m_per_s": 12.8, "resistivity_times_mean_free_path_1e-16_ohm_m2": 29.6, "lowest_plasma_frequency_eV": 0.2, "highest_plasma_frequency_eV": 5.72, "resistivity_times_mean_free_path_along_best_axis_1e-16_ohm_m2": 19.8, "resistivity_times_mean_free_path_along_worst_axis_1e-16_ohm_m2": null}, "structure": {"cell": {"a": 4.504, "c": 18.696}, "sites": [["La", "2g", 0, 0.5, 0.1388], ["La", "2g", 0, 0.5, 0.6362], ["Sb", "1a", 0, 0, 0], ["Te", "1b", 0.5, 0.5, 0], ["Te", "1c", 0.5, 0.5, 0.5], ["Te", "1d", 0, 0, 0.5], ["Te", "2g", 0, 0.5, 0.3176], ["Te", "2g", 0, 0.5, 0.8142]], "relaxed_in": "r²SCAN+rVV10", "starting_structure": "a calculated one from the Materials Project"}, "ground_state": {"method": "r²SCAN+rVV10", "program": "dft", "energy_above_hull_meV_per_atom": 1, "magnetic_order": "none"}, "notes_on_the_results": {"notes": ["The plasma frequency is 5.72 eV in the ab plane and 0.20 along c, with a root mean square of 4.68. On their own k-mesh, these sums have 0.16 states per eV and atom at the Fermi level.", "The resistivity times λ is 19.8 × 10⁻¹⁶ Ω m² in the ab plane and 3800 along c, with a harmonic mean of 29.6. A product of over 999 isn't given as a value, since it is only rough, and the k-mesh's noise can make it far too low.", "A plasma frequency under 0.2 eV may be mostly the k-mesh's noise."]}, "run_times": {"this_property": ["r²SCAN+rVV10 single point with band energies, 28 runs (12 atoms, 144 k-points): from 16 s (bands at 33 k-points) to 3.5 min (bands at 1,484 k-points) on 16 vCPUs (AMD EPYC), summing to 60 min.", "BoltzTraP2, band interpolation and Boltzmann transport, 6 runs (12 atoms, 5 bands): from 4 s (33 irreducible k-points) to 53 s (2,530 irreducible k-points) on 4 vCPUs (AMD EPYC), summing to 82 s.", "BoltzTraP2, band interpolation and Boltzmann transport, 2 runs (12 atoms, 5 bands): 3.5 min (6,525 irreducible k-points) and 13 min (13,357 irreducible k-points) on 32 vCPUs.", "Together these used 25 vCPU-hours."]}}